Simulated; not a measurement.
{"formula": "Y2MnNi4Ge3", "space_group": "P-4m2", "property": "relaxed structure and formation energy", "method": {"name": "r²SCAN", "program": "dft", "known_error": "On magnetic metals in our tests, it missed measured formation enthalpies by 0.08 eV per atom and volumes by 2% on average. Its competing phases and elements may have used any of our builds. Put on one zero, their energies agreed within 0.13 meV per atom in nine of ten, but about one magnetic run in fifty ended in another state."}, "notes": ["A learned potential took the relaxation's first steps, and DFT finished it. No distortion of lower symmetry was looked for, except any that an order of spins or orbitals brings, so the crystal may be unstable against one.", "The hull is built from a list of measured and predicted phases of these elements, in the same method. Most of those were relaxed by a learned potential and then loosely by DFT, which in a few left the potential's cell as it was.", "In our tests the cohesive energies of 22 transition metals missed by 0.4 eV per atom on average, and a compound carries its elements' errors in proportion.", "The states at the Fermi level are averaged over about 0.1 eV.", "A label such as Ni1 counts that element's sites, in the structure's order.", "Our list of phases has no other structure of this formula, so none was compared.", "r²SCAN can give a metal moments that are too large, or that the real one lacks, and can choose the wrong order."], "caution": "Some of these results are doubtful; see the notes after them.", "structure": {"cell": {"a": 4.019, "c": 9.775}, "sites": [["Y", "2g", 0, 0.5, 0.256], ["Mn", "1a", 0, 0, 0], ["Ni", "1c", 0.5, 0.5, 0.5], ["Ni", "1d", 0, 0, 0.5], ["Ni", "2g", 0, 0.5, 0.8676], ["Ge", "1b", 0.5, 0.5, 0], ["Ge", "2g", 0, 0.5, 0.6298]], "relaxed_in": "r²SCAN", "before_relaxation": {"source": "a calculated one from the Alexandria database", "space_group": "P-4m2", "cell": {"a": 4.018, "c": 9.947}, "sites": [["Y", "2g", 0, 0.5, 0.2519], ["Mn", "1a", 0, 0, 0], ["Ni", "1c", 0.5, 0.5, 0.5], ["Ni", "1d", 0, 0, 0.5], ["Ni", "2g", 0, 0.5, 0.8645], ["Ge", "1b", 0.5, 0.5, 0], ["Ge", "2g", 0, 0.5, 0.6297]]}}, "values": {"formation_energy_eV_per_atom": -0.641, "energy_above_hull_meV_per_atom": 26, "cohesive_energy_eV_per_atom": 4.81, "band_gap_eV": 0.0, "states_at_fermi_level_per_eV_per_atom": 0.61, "unenhanced_sommerfeld_coefficient_mJ_per_K2_per_mol_of_atoms": 1.44, "density_g_per_cm3": 7.21, "volume_Å3_per_atom": 15.79, "magnetic_order": "antiferromagnetic", "kind_of_order_is_decided_in_this_method": true, "net_moment_μB_per_formula_unit": 0.0, "dimensions_of_bonding": 3, "is_polar": false, "nearest_neighbours_Å": {"Ni–Ge": 2.32, "Mn–Ni": 2.39, "Y–Ge": 3.05}, "neighbours": {"Y": "6 Ge (4 at 3.05 and 2 at 3.21 Å), 8 Ni (4 at 3.09 and 4 at 3.12 Å) and 2 Mn at 3.21 Å [1 more Ge at 3.65 Å]", "Mn": "4 Ni at 2.39 Å, 4 Ge at 2.84 Å and 4 Y at 3.21 Å [distorted cuboctahedron]", "Ni1 and Ni2": "4 Ge at 2.38 Å, 4 Ni at 2.84 Å and 4 Y at 3.12 Å", "Ni3": "3 Ge (1 at 2.32 and 2 at 2.39 Å), 2 Mn at 2.39 Å and 4 Y at 3.09 Å", "Ge1": "4 Ni at 2.39 Å, 4 Mn at 2.84 Å and 4 Y at 3.21 Å [distorted cuboctahedron]", "Ge2": "5 Ni (1 at 2.32 and 4 at 2.38 Å) and 4 Y at 3.05 Å [1 more Y at 3.65 Å]"}, "shortest_distances_of_other_pairs_Å": {"Ge–Ge": 3.81}, "lowest_mixture_of_other_formulas": [{"formula": "YNi2Ge2", "space_group": "I4/mmm", "share_of_atoms": 0.5, "formation_energy_eV_per_atom": -0.717, "structure_is_from": "the Materials Project"}, {"formula": "YNiGe", "space_group": "Pnma", "share_of_atoms": 0.3, "formation_energy_eV_per_atom": -0.831, "structure_is_from": "the Materials Project"}, {"formula": "MnNi", "space_group": "Pm-3m", "share_of_atoms": 0.2, "formation_energy_eV_per_atom": -0.292, "structure_is_from": "the Materials Project"}], "energy_above_that_mixture_meV_per_atom": 26}, "notes_on_the_results": {"notes": ["The formation energy is relative to hcp Y (ferromagnetic in r²SCAN, unlike the real metal; the moments lower that metal by about 40 meV per Y atom), antiferromagnetic δ-Mn (lower in r²SCAN than its usual form), ferromagnetic fcc Ni and diamond Ge.", "Against the structure on which the magnetic orders were first compared, the lowest one's relaxation strains the crystal by up to 2.5% and shifts atoms by up to 0.05 Å."]}, "run_times": {"relaxation_and_ground_state": ["The learned potential PET-OMat, first guess at the structure, which DFT may not use (10 atoms): 13 s on 4 vCPUs (AMD EPYC).", "r²SCAN single point, 5 runs (10 atoms, spin-polarised): from 21 s (64 k-points) to 34 s (288 k-points, light settings) on 4 vCPUs (AMD EPYC), summing to 2.5 min.", "r²SCAN single point, 9 runs (spin-polarised): from 15 s (20 atoms, 147 k-points, light settings) to 2.0 min (40 atoms, 200 k-points) on 16 vCPUs (AMD EPYC), summing to 5.9 min.", "r²SCAN relaxation, 4 runs (spin-polarised): from 20 s (10 atoms, 256 k-points, 7 steps) to 2.1 min (40 atoms, 81 k-points, 5 steps) on 16 vCPUs (AMD EPYC), summing to 4.1 min.", "r²SCAN single point (10 atoms, 294 k-points, spin-polarised, light settings): 6.8 min on 4 vCPUs (AMD EPYC).", "r²SCAN single point with band energies (20 atoms, 400 k-points, bands at 88 k-points, spin-polarised): 86 s on 16 vCPUs (AMD EPYC).", "Together these used 3.7 vCPU-hours."]}}